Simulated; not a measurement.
{"material": "Pm-3m SrHg(100) on I4₁/amd Mo₂N(001)", "family": "joints between two conductors", "design": {"substrate": "Mo2N", "film": "SrHg", "fit": 1}, "method": "One abrupt interface between two stoichiometric slabs in vacuum, at 0 K, with the film strained to the substrate. Indices are on the axes of each space group's standard setting. Each crystal was relaxed beforehand in r²SCAN+rVV10 in VASP. The learned potential PET-MAD ranked its faces and endings, and with D3 chose the arrangement, and but for magnetic metals and some other magnets set the film's thinning and inner displacements and each slab's far face, which DFT holds as they are. r²SCAN+rVV10 in our DFT code (PAW, 480 eV, dipole correction) relaxed up to 6 Å on each side of the interface, and the same atoms of each slab alone, for up to three pairs of endings. The values are those of the pair with the highest work of separation less the cost of its two cuts, which is the potential's less what the bare slabs gain in DFT.", "check_against_measurements": {"summary": "The works were compared with published values for 30 pairs. The 6 pairs of solid elements, whose values rest on estimated surface energies, were 0.27 J/m² off (root mean square), but the 24 of a metal on a carbide, nitride or boride, mostly measured as liquid drops and then raised by 28% (the median by which the solid metals' calculated surface energies exceed their liquids' measured surface tensions), were 1.3 J/m² too high on average, and their differences hardly beat predicting none (1.15 against 1.26 J/m²). The work functions of 41 faces, nearly all of elements, were 0.31 eV off, and 0.11 eV too low on average. Works between other compounds, and the distance, are unchecked. About a fifth of the library was added after this comparison: most of its magnets, ordered alloys and semimetals, every crystal of over 24 atoms, and those with Pr, Nd or a noble gas.", "properties": {"work of separation": {"bar": "missed, with an error in a change of 1.18 J/m², against a bar of 0.45 and 1.44 for predicting no change", "least_change_taken_as_resolved": "1.45 J/m²"}, "contact potential": {"bar": "missed, with an error in a change of 0.41 eV, against a bar of 0.30 and 0.82 for predicting no change", "least_change_taken_as_resolved": "0.45 eV"}}}, "warnings": ["Nothing tests how far the two crystals would react in time, or whether this interface could be grown. Other faces, endings or oxygen contents can give very different values."], "caution": "Some of these results are doubtful; see the notes after them.", "substrate": {"formula": "Mo2N", "space_group": "I4_1/amd", "lattice_lengths_A": [4.255, 4.255, 7.913], "face": "(001)", "cells_in_the_ending": 1, "outer_planes_before_relaxing": "Mo₂N, Mo₂N at 2.1 Å", "on_the_relaxed_bare_face": "each element's outermost atom lies at a depth of 0.0 Å for N and 0.3 Å for Mo", "bare_work_function_eV": 3.76}, "film": {"formula": "SrHg", "space_group": "Pm-3m", "lattice_lengths_A": [3.949, 3.949, 3.949], "face": "(100)", "cells_in_the_ending": 1, "outer_planes_before_relaxing": "Hg, Sr at 2.0 Å", "on_the_relaxed_bare_face": "each element's outermost atom lies at a depth of 0.0 Å for Hg and 2.0 Å for Sr", "note": "The lattice lengths are the unstrained crystal's, and the bare levels the strained film's.", "bare_work_function_eV": 3.78}, "fit": "5 cells of SrHg(100) on 4 of Mo₂N(001), with [02-1] along [100], in 72.4 Å² and 102 atoms; the film is strained by −3.6% and −3.6% in the plane and +3.6% along its normal", "values": {"work_of_separation_J_per_m2": 2.03, "shortest_distance_across_A": 2.66, "contact_potential_eV": 0.03}, "standard_errors": {}, "definitions": {"work_of_separation_J_per_m2": "The energy to part the interface into two relaxed slabs, with the film still strained.", "shortest_distance_across_A": "The shortest distance between an atom of the substrate and one of the film.", "contact_potential_eV": "The film's work function less the substrate's, on the bare faces that join."}, "search": ["the learned potential PET-MAD, with D3's dispersion, relaxed 32 placings of 2 pairs of endings, and has a work of separation of 1.87 J/m² for this one", "Mo₂N ends, before relaxing and in one cell of its face, in Mo₂N, Mo₂N at 2.1 Å", "SrHg ends, before relaxing and in one cell of its face, in Hg, Sr at 2.0 Å"], "other_endings": ["in the same DFT with SrHg ending in Sr, Hg at 2.0 Å, which ranks 0.38 J/m² behind: contact potential −0.89 eV and work of separation 1.64 J/m², with a bare work function of 2.86 eV for SrHg and Sr–N nearest across (its joined cell's furthest atom, of Sr, moved 0.31 Å)"], "bonding": "shortest distance across 2.66 Å (Hg–N, the film's atom first); contacts within 1.17 times their covalent radii and 0.7 Å of both atoms' shortest: Hg–Mo 22.1 per nm² at 2.84–3.08 Å, Sr–N 1.4 per nm² at 3.03 Å", "structure": {"cell_A": [[8.51, 0.0, 0.0], [0.0, 8.51, 0.0], [0.0, 0.0, 35.84]], "symbols": "Mo N Mo Mo N Mo Mo N Mo Mo N Mo Mo N Mo Mo N Mo Mo N Mo Mo N Mo Mo N Mo Mo N Mo Mo N Mo Mo N Mo Mo N Mo Mo N Mo Mo N Mo Mo N Mo Mo N Mo Mo N Mo Mo N Mo Mo N Mo Mo N Mo Mo N Mo Mo N Mo Mo N Mo Sr Hg Sr Hg Sr Hg Sr Hg Sr Hg Sr Hg Sr Hg Sr Hg Sr Hg Sr Hg Sr Hg Sr Hg Sr Hg Sr Hg Sr Hg", "substrate_atoms": 72, "positions_from_the_learned_potential_A": [[2.1, 2.26, 7.0], [8.48, 2.05, 6.71], [4.24, 4.22, 7.05], [2.1, 0.01, 8.76], [2.09, 2.11, 9.0], [4.23, 2.08, 8.88], [8.48, 0.02, 10.8], [2.08, 0.0, 10.88], [2.14, 2.13, 11.07], [8.48, 2.13, 12.69], [0.09, 0.01, 12.89], [2.19, 4.26, 12.94], [2.18, 2.12, 14.91], [0.07, 2.13, 14.76], [4.29, 4.23, 15.0], [2.24, 8.49, 16.73], [2.13, 2.12, 17.0], [4.24, 2.08, 16.8], [2.1, 6.51, 7.0], [8.48, 6.31, 6.71], [4.24, 8.48, 7.05], [2.1, 4.26, 8.76], [2.09, 6.36, 9.0], [4.23, 6.33, 8.88], [8.48, 4.28, 10.8], [2.08, 4.26, 10.88], [2.14, 6.39, 11.07], [8.51, 6.39, 12.68], [0.08, 4.26, 12.89], [2.2, 8.49, 12.95], [2.18, 6.38, 14.81], [0.05, 6.39, 14.75], [4.3, 8.49, 15.01], [2.16, 4.25, 16.72], [2.13, 6.37, 16.85], [4.28, 6.31, 16.77], [6.36, 2.26, 7.0], [4.23, 2.05, 6.71], [8.5, 4.22, 7.05], [6.36, 0.01, 8.76], [6.34, 2.11, 9.0], [8.48, 2.08, 8.88], [4.22, 0.02, 10.8], [6.33, 0.0, 10.88], [6.4, 2.13, 11.07], [4.25, 2.13, 12.69], [4.35, 8.51, 12.89], [6.45, 4.24, 12.94], [6.44, 2.13, 14.94], [4.33, 2.12, 14.76], [8.51, 4.28, 15.01], [6.52, 8.51, 16.79], [6.38, 2.13, 17.04], [0.0, 2.2, 16.8], [6.36, 6.51, 7.0], [4.23, 6.31, 6.71], [8.5, 8.48, 7.05], [6.36, 4.26, 8.76], [6.34, 6.36, 9.0], [8.48, 6.33, 8.88], [4.22, 4.28, 10.8], [6.33, 4.26, 10.88], [6.4, 6.39, 11.07], [4.23, 6.38, 12.68], [4.34, 4.25, 12.89], [6.45, 0.01, 12.94], [6.44, 6.38, 14.93], [4.34, 6.38, 14.74], [0.04, 0.02, 15.01], [6.36, 4.25, 16.79], [6.38, 6.38, 17.03], [8.49, 6.47, 16.78], [6.42, 2.13, 29.13], [5.56, 8.1, 27.19], [6.42, 2.14, 25.1], [5.6, 8.45, 22.92], [6.42, 2.13, 19.99], [4.56, 8.29, 18.82], [8.12, 7.24, 29.13], [7.27, 4.69, 27.19], [8.12, 7.24, 25.1], [7.23, 4.34, 22.92], [8.04, 7.01, 21.16], [8.28, 4.49, 18.83], [3.01, 0.43, 29.13], [2.16, 6.39, 27.19], [3.01, 0.43, 25.1], [2.16, 6.39, 23.16], [2.78, 0.51, 21.16], [2.16, 6.39, 19.45], [4.71, 5.54, 29.13], [3.86, 2.99, 27.19], [4.71, 5.54, 25.1], [4.23, 2.96, 22.91], [4.8, 5.78, 21.15], [4.0, 3.96, 18.87], [1.31, 3.84, 29.13], [0.46, 1.29, 27.19], [1.31, 3.84, 25.1], [0.1, 1.31, 22.91], [1.54, 3.76, 21.18], [0.3, 0.28, 18.83]], "relaxed_positions_A": [[2.1, 2.26, 7.0], [8.48, 2.05, 6.71], [4.24, 4.22, 7.05], [2.1, 0.01, 8.76], [2.09, 2.11, 9.0], [4.23, 2.08, 8.88], [8.48, 0.02, 10.8], [2.08, 0.0, 10.88], [2.14, 2.13, 11.07], [8.51, 2.13, 12.71], [-0.0, 0.0, 12.89], [2.13, 4.25, 12.96], [2.13, 2.12, 14.81], [-0.01, 2.12, 14.78], [4.27, 4.23, 15.02], [2.17, 8.5, 16.73], [2.14, 2.12, 16.89], [4.27, 2.06, 16.82], [2.1, 6.51, 7.0], [8.48, 6.31, 6.71], [4.24, 8.48, 7.05], [2.1, 4.26, 8.76], [2.09, 6.36, 9.0], [4.23, 6.33, 8.88], [8.48, 4.28, 10.8], [2.08, 4.26, 10.88], [2.14, 6.39, 11.07], [8.52, 6.38, 12.7], [-0.0, 4.25, 12.89], [2.13, 8.5, 12.96], [2.13, 6.38, 14.74], [-0.0, 6.38, 14.77], [4.27, 8.49, 15.02], [2.1, 4.25, 16.73], [2.14, 6.38, 16.78], [4.31, 6.33, 16.8], [6.36, 2.26, 7.0], [4.23, 2.05, 6.71], [8.5, 4.22, 7.05], [6.36, 0.01, 8.76], [6.34, 2.11, 9.0], [8.48, 2.08, 8.88], [4.22, 0.02, 10.8], [6.33, 0.0, 10.88], [6.4, 2.13, 11.07], [4.25, 2.12, 12.71], [4.26, 8.51, 12.89], [6.38, 4.24, 12.97], [6.39, 2.13, 14.93], [4.26, 2.12, 14.78], [8.5, 4.26, 15.02], [6.43, 8.5, 16.79], [6.39, 2.12, 17.03], [0.01, 2.18, 16.82], [6.36, 6.51, 7.0], [4.23, 6.31, 6.71], [8.5, 8.48, 7.05], [6.36, 4.26, 8.76], [6.34, 6.36, 9.0], [8.48, 6.33, 8.88], [4.22, 4.28, 10.8], [6.33, 4.26, 10.88], [6.4, 6.39, 11.07], [4.24, 6.38, 12.7], [4.27, 4.25, 12.9], [6.39, 0.0, 12.97], [6.39, 6.38, 14.9], [4.26, 6.38, 14.77], [0.0, 0.01, 15.02], [6.35, 4.25, 16.79], [6.39, 6.37, 17.0], [8.47, 6.43, 16.8], [6.4, 2.12, 29.28], [5.55, 8.09, 27.34], [6.4, 2.13, 25.25], [5.57, 8.45, 23.02], [6.39, 2.12, 20.06], [4.42, 8.36, 18.82], [8.1, 7.23, 29.28], [7.25, 4.68, 27.34], [8.1, 7.23, 25.25], [7.22, 4.31, 23.02], [8.04, 7.0, 21.29], [8.37, 4.39, 18.82], [2.99, 0.42, 29.28], [2.14, 6.38, 27.34], [2.99, 0.42, 25.25], [2.14, 6.38, 23.27], [2.76, 0.5, 21.29], [2.14, 6.38, 19.44], [4.7, 5.53, 29.28], [3.84, 2.98, 27.34], [4.7, 5.53, 25.25], [4.22, 2.96, 23.03], [4.76, 5.77, 21.28], [4.05, 4.06, 18.84], [1.29, 3.83, 29.28], [0.44, 1.28, 27.34], [1.29, 3.83, 25.25], [0.07, 1.3, 23.03], [1.52, 3.76, 21.3], [0.21, 0.18, 18.83]], "largest_force_eV_per_A": 0.055}, "notes_on_the_results": {"warnings": ["The joined cell has rearranged, moving an atom of Hg in SrHg by 1.2 Å, and another search could end elsewhere.", "In the joined cell, through much of the slab of SrHg, some distances between neighbours have changed by about 0.4 Å beyond any strain, so it may no longer have the structure that is named."]}, "run_times": ["structure search with the learned potential PET-MAD and D3 (102 atoms): 138 s on 16 vCPUs (AMD EPYC).", "r²SCAN+rVV10 relaxation of a slab in our DFT code (102 atoms): 1,096 s on 16 vCPUs (Intel Xeon).", "r²SCAN+rVV10 single point of a slab in our DFT code (102 atoms): 659 s on 16 vCPUs (Intel Xeon).", "r²SCAN+rVV10 relaxation of a slab in our DFT code, 4 runs (30 to 102 atoms): 27 to 700 s each on 16 vCPUs (AMD EPYC, Intel Xeon).", "r²SCAN+rVV10 single point of a slab in our DFT code, 4 runs (30 to 102 atoms): 21 to 210 s each on 16 vCPUs (AMD EPYC, Intel Xeon)."]}